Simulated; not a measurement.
{"material": "amorphous Ti₀.₈Sc₀.₂O₁.₉ on Si", "family": "amorphous insulators on silicon, germanium and other cubic channels", "design": {"channel": "Si", "host": "Ti", "guest": "Sc", "share": 0.2, "nitrogen": 0}, "what": "one cell of amorphous Ti₀.₈Sc₀.₂O₁.₉", "formula": "Sc8Ti32O76", "method": "Quenched from the melt with the learned potential PET-MAD, which also gave the vibrations, and relaxed with its cell in r²SCAN (our DFT code). The gap with vibrations is from one snapshot, so its difference from the gap at rest is noisy. A gap is at Γ. It passes over one filled level for every 20 anions, and up to as many empty ones that are spread over fewer than ten atoms. The number of empty levels that are passed over is 1 in r²SCAN, 1 in HSE06, and in dielectric-dependent PBE0 1 at rest and 2 in the snapshot. So those four gaps may not all end on the same level. With 1 empty level passed over in each, and the same filled ones, the gaps would be 3.36, 4.55, 4.96 and 4.81 eV. Our DFT code is version 0.2.0, and VASP is version 6.6.1, in our patched build r10. PET-MAD gives forces in two ways, as the gradient of its energy and by a quicker direct prediction, which needn't agree with it. This cell was quenched with the gradient, and the glasses in the method's own check against measurements with the direct forces. The optical permittivity is from r²SCAN in VASP.", "check_against_measurements": {"summary": "This method failed its check, against internal photoemission from one group on 12 channels and photoemission from seven groups on silicon. Between channels, a change in the insulator's conduction edge over the channel's valence edge was 0.68 eV off (root mean square), where 0.5 was allowed and predicting no change gives 0.70. A change of insulator was 0.69 eV off for electrons, against 0.64, and 0.87 for holes, against 0.92. Without silica, both were about twice as far off as predicting no change. Against internal photoemission, the conduction edges of insulators other than silica lay 0.5 eV too low on silicon, on average, and 0.5 eV too high on germanium. Barriers for holes were 0.7 eV too high on average, and Al₂O₃'s and HfO₂'s on silicon 0.9 to 2.3 eV too high. Nine of the alloy channels weren't compared, SiGe among them. The channel's gap, which the barrier for electrons subtracts, is unchecked, as are the density, the permittivity and the bonds.", "properties": {}}, "caveats": ["By our own rule, a cell is partly crystallised if its cations' strongest Bragg peak is over half a perfect crystal's. Glassy ones have 0.15 to 0.4 of it, and some lie between.", "The hybrid's gaps of these glasses can miss those of real films by about 2 eV either way. Silica's is 9.9 eV against a measured 8.9 (Afanas'ev and Stesmans, 2000)."], "quench_ps": 13.8, "partly_crystallised": false, "density_g_cm3": 3.475, "optical_permittivity_zz": 4.706, "gap_ev": {"r2scan": 3.361, "hse06": 4.549, "dielectric_dependent_pbe0": 4.956, "dielectric_dependent_pbe0_with_vibrations": 4.822}, "cations": {"Sc": {"anions_around": 5.875, "median_bond_angstrom": 2.146}, "Ti": {"anions_around": 5.188, "median_bond_angstrom": 1.908}}, "largest_force_left_ev_angstrom": 0.055, "structure_from_learned_potential": {"lattice_angstrom": [[11.419, 0.0, 0.0], [0.0, 11.419, 0.0], [0.0, 0.0, 11.419]], "sites_fractional": [["O", 0.3073, 0.0868, 0.5771], ["Ti", 0.2199, 0.4957, 0.9724], ["O", 0.2987, 0.8052, 0.8654], ["Ti", 0.4625, 0.379, 0.0357], ["Ti", 0.0436, 0.8827, 0.3702], ["O", 0.6639, 0.2537, 0.8104], ["O", 0.9199, 0.038, 0.7502], ["Ti", 0.6961, 0.0281, 0.0976], ["Sc", 0.7949, 0.5642, 0.4211], ["O", 0.2587, 0.4149, 0.3096], ["O", 0.6336, 0.3581, 0.0586], ["O", 0.039, 0.9442, 0.9834], ["O", 0.644, 0.643, 0.0241], ["O", 0.2519, 0.1548, 0.2669], ["Ti", 0.2246, 0.6813, 0.2193], ["O", 0.5811, 0.0373, 0.2196], ["O", 0.8154, 0.2614, 0.6494], ["Ti", 0.8928, 0.4585, 0.166], ["O", 0.826, 0.9806, 0.9982], ["O", 0.7496, 0.4951, 0.5879], ["O", 0.1625, 0.6082, 0.8447], ["Ti", 0.8961, 0.8447, 0.9163], ["O", 0.3735, 0.6649, 0.2785], ["Ti", 0.8101, 0.1556, 0.7811], ["O", 0.9212, 0.2322, 0.4094], ["O", 0.2379, 0.6238, 0.0735], ["Ti", 0.2572, 0.9839, 0.2479], ["Sc", 0.5319, 0.8567, 0.2421], ["O", 0.4448, 0.1275, 0.7377], ["Ti", 0.0899, 0.6404, 0.5527], ["O", 0.1507, 0.9987, 0.3926], ["Sc", 0.7911, 0.6255, 0.7325], ["Ti", 0.7421, 0.3587, 0.9363], ["O", 0.0766, 0.1606, 0.61], ["O", 0.0255, 0.3859, 0.2164], ["Ti", 0.4842, 0.6887, 0.6344], ["O", 0.1569, 0.9339, 0.6965], ["O", 0.1301, 0.3207, 0.4598], ["O", 0.6858, 0.8646, 0.1352], ["O", 0.8733, 0.7507, 0.043], ["Ti", 0.3196, 0.2929, 0.2279], ["O", 0.6845, 0.046, 0.7893], ["Ti", 0.8089, 0.1977, 0.3158], ["O", 0.3092, 0.3292, 0.6402], ["Ti", 0.5027, 0.5889, 0.3531], ["O", 0.7989, 0.7308, 0.4568], ["Ti", 0.1556, 0.0574, 0.9801], ["Ti", 0.499, 0.634, 0.0907], ["O", 0.4691, 0.3102, 0.8911], ["O", 0.4536, 0.842, 0.6696], ["O", 0.1705, 0.8348, 0.2445], ["O", 0.4193, 0.5531, 0.7079], ["Ti", 0.6892, 0.3722, 0.6728], ["Ti", 0.953, 0.0076, 0.1184], ["O", 0.4458, 0.7922, 0.0785], ["O", 0.5024, 0.4919, 0.1861], ["O", 0.9762, 0.6069, 0.661], ["O", 0.603, 0.116, 0.0067], ["O", 0.4337, 0.5283, 0.9775], ["Ti", 0.4321, 0.1943, 0.5807], ["O", 0.6218, 0.6908, 0.7055], ["O", 0.1872, 0.5268, 0.4973], ["O", 0.3611, 0.2543, 0.4359], ["O", 0.7114, 0.4629, 0.8074], ["O", 0.8509, 0.2385, 0.9095], ["O", 0.7898, 0.353, 0.2322], ["O", 0.2972, 0.36, 0.0772], ["O", 0.955, 0.4779, 0.4416], ["O", 0.5037, 0.9464, 0.8796], ["Ti", 0.0278, 0.0083, 0.6397], ["Ti", 0.6201, 0.3689, 0.2404], ["Ti", 0.7441, 0.7101, 0.1285], ["O", 0.5438, 0.1089, 0.5172], ["O", 0.0151, 0.7951, 0.8186], ["O", 0.8947, 0.5814, 0.862], ["O", 0.5968, 0.6884, 0.2371], ["O", 0.0757, 0.449, 0.9629], ["O", 0.8286, 0.5949, 0.2284], ["Sc", 0.3373, 0.9766, 0.7159], ["Ti", 0.0898, 0.4498, 0.3466], ["Ti", 0.7752, 0.887, 0.4736], ["Ti", 0.6086, 0.0601, 0.3793], ["O", 0.0532, 0.7417, 0.4391], ["O", 0.7768, 0.7979, 0.8228], ["O", 0.9508, 0.9389, 0.5074], ["O", 0.1181, 0.1769, 0.8885], ["O", 0.532, 0.3385, 0.6445], ["O", 0.7674, 0.0568, 0.4001], ["O", 0.0331, 0.3828, 0.7174], ["O", 0.0778, 0.0987, 0.1276], ["O", 0.8442, 0.4455, 0.0209], ["O", 0.1095, 0.5932, 0.2765], ["O", 0.2668, 0.4005, 0.8391], ["Ti", 0.0243, 0.5216, 0.8141], ["Sc", 0.6284, 0.8726, 0.7544], ["Sc", 0.2016, 0.1572, 0.4532], ["Ti", 0.299, 0.4066, 0.4811], ["O", 0.6217, 0.8978, 0.3941], ["O", 0.2005, 0.7165, 0.6365], ["O", 0.6473, 0.2354, 0.3389], ["O", 0.287, 0.9837, 0.0866], ["O", 0.5231, 0.6828, 0.4787], ["O", 0.4743, 0.2806, 0.1934], ["O", 0.72, 0.9057, 0.6099], ["Ti", 0.4075, 0.4055, 0.7555], ["Sc", 0.9711, 0.3208, 0.5525], ["O", 0.3878, 0.9416, 0.3083], ["O", 0.2871, 0.0238, 0.8813], ["Sc", 0.1622, 0.2754, 0.7575], ["Ti", 0.165, 0.7645, 0.7844], ["Ti", 0.5597, 0.131, 0.8523], ["Ti", 0.3764, 0.9011, 0.9656], ["O", 0.9432, 0.9133, 0.2496], ["O", 0.6429, 0.4847, 0.355], ["O", 0.4289, 0.4812, 0.4503], ["O", 0.8229, 0.1113, 0.1723]]}, "structure_after_r2scan": {"lattice_angstrom": [[11.503, 0.239, -0.013], [0.239, 11.395, 0.175], [-0.013, 0.175, 11.334]], "sites_fractional": [["O", 0.3081, 0.092, 0.5788], ["Ti", 0.2227, 0.5003, 0.9693], ["O", 0.3023, 0.8058, 0.8637], ["Ti", 0.4656, 0.3828, 0.0385], ["Ti", 0.0456, 0.8869, 0.3686], ["O", 0.666, 0.2536, 0.8133], ["O", 0.9198, 0.0287, 0.7541], ["Ti", 0.693, 0.0284, 0.1005], ["Sc", 0.791, 0.563, 0.4205], ["O", 0.255, 0.4172, 0.3059], ["O", 0.6369, 0.3554, 0.0614], ["O", 0.0354, 0.9508, 0.9817], ["O", 0.6423, 0.6461, 0.0214], ["O", 0.2541, 0.1556, 0.2651], ["Ti", 0.2191, 0.6814, 0.2156], ["O", 0.5805, 0.0402, 0.2262], ["O", 0.8172, 0.2573, 0.653], ["Ti", 0.8897, 0.454, 0.166], ["O", 0.8213, 0.9817, 0.9988], ["O", 0.7539, 0.4915, 0.5876], ["O", 0.1665, 0.6067, 0.8382], ["Ti", 0.8948, 0.8476, 0.9132], ["O", 0.3683, 0.6578, 0.2731], ["Ti", 0.8083, 0.1486, 0.7862], ["O", 0.9236, 0.2248, 0.4141], ["O", 0.2317, 0.6295, 0.0687], ["Ti", 0.2557, 0.9839, 0.2485], ["Sc", 0.5349, 0.859, 0.2475], ["O", 0.4391, 0.1344, 0.7402], ["Ti", 0.0926, 0.6474, 0.5547], ["O", 0.1498, 0.0023, 0.3916], ["Sc", 0.7956, 0.6238, 0.7233], ["Ti", 0.7447, 0.3546, 0.9377], ["O", 0.0759, 0.1597, 0.6115], ["O", 0.0254, 0.3851, 0.2156], ["Ti", 0.4882, 0.6907, 0.6336], ["O", 0.16, 0.934, 0.6978], ["O", 0.1294, 0.3221, 0.4605], ["O", 0.6816, 0.8655, 0.134], ["O", 0.8708, 0.75, 0.0412], ["Ti", 0.324, 0.2926, 0.2322], ["O", 0.6806, 0.0461, 0.79], ["Ti", 0.8124, 0.1934, 0.3197], ["O", 0.3123, 0.3329, 0.6357], ["Ti", 0.4995, 0.5863, 0.3532], ["O", 0.8024, 0.7228, 0.4758], ["Ti", 0.1498, 0.0609, 0.9818], ["Ti", 0.4995, 0.6378, 0.0898], ["O", 0.4744, 0.3146, 0.8916], ["O", 0.4558, 0.8444, 0.6649], ["O", 0.1702, 0.8379, 0.2451], ["O", 0.4239, 0.5558, 0.708], ["Ti", 0.6898, 0.3701, 0.674], ["Ti", 0.9485, 0.0112, 0.1162], ["O", 0.4446, 0.7965, 0.0814], ["O", 0.506, 0.4927, 0.1854], ["O", 0.9773, 0.6101, 0.6575], ["O", 0.5918, 0.1108, 0.007], ["O", 0.4329, 0.5333, 0.9786], ["Ti", 0.4326, 0.1965, 0.5784], ["O", 0.6255, 0.6918, 0.7044], ["O", 0.1802, 0.5282, 0.4937], ["O", 0.3603, 0.2551, 0.4308], ["O", 0.7138, 0.4603, 0.8064], ["O", 0.8494, 0.2261, 0.9159], ["O", 0.7908, 0.3503, 0.2364], ["O", 0.3041, 0.3638, 0.0777], ["O", 0.948, 0.4714, 0.4352], ["O", 0.4954, 0.947, 0.8723], ["Ti", 0.0278, 0.0088, 0.6407], ["Ti", 0.6219, 0.368, 0.2434], ["Ti", 0.7421, 0.7094, 0.1245], ["O", 0.544, 0.1037, 0.5207], ["O", 0.0195, 0.794, 0.824], ["O", 0.8959, 0.5766, 0.8575], ["O", 0.5937, 0.6877, 0.2362], ["O", 0.0819, 0.4516, 0.9646], ["O", 0.8233, 0.5925, 0.2269], ["Sc", 0.3399, 0.9779, 0.7177], ["Ti", 0.0856, 0.4519, 0.3442], ["Ti", 0.7823, 0.8822, 0.4798], ["Ti", 0.6152, 0.0588, 0.384], ["O", 0.0506, 0.7411, 0.4316], ["O", 0.7807, 0.7983, 0.8193], ["O", 0.9556, 0.9363, 0.5113], ["O", 0.1127, 0.1858, 0.8917], ["O", 0.5346, 0.3365, 0.6425], ["O", 0.7733, 0.0513, 0.4037], ["O", 0.0377, 0.3832, 0.7154], ["O", 0.0724, 0.0978, 0.1302], ["O", 0.8477, 0.4373, 0.0186], ["O", 0.1035, 0.5955, 0.2705], ["O", 0.2686, 0.3981, 0.8359], ["Ti", 0.0286, 0.5197, 0.8124], ["Sc", 0.6276, 0.8724, 0.754], ["Sc", 0.2006, 0.1575, 0.4514], ["Ti", 0.2952, 0.4087, 0.4772], ["O", 0.6313, 0.8943, 0.3957], ["O", 0.202, 0.7207, 0.6339], ["O", 0.6517, 0.2327, 0.3447], ["O", 0.283, 0.9864, 0.0858], ["O", 0.5217, 0.6812, 0.4761], ["O", 0.479, 0.2828, 0.1986], ["O", 0.722, 0.9098, 0.6121], ["Ti", 0.4086, 0.406, 0.7534], ["Sc", 0.9694, 0.32, 0.5533], ["O", 0.3855, 0.9347, 0.3103], ["O", 0.2794, 0.0266, 0.8789], ["Sc", 0.1688, 0.2729, 0.7556], ["Ti", 0.1686, 0.7683, 0.7838], ["Ti", 0.5573, 0.1371, 0.851], ["Ti", 0.3729, 0.9036, 0.9639], ["O", 0.9406, 0.9148, 0.2501], ["O", 0.641, 0.481, 0.358], ["O", 0.4238, 0.4815, 0.4503], ["O", 0.8172, 0.1123, 0.1719]]}, "run_times": ["r²SCAN and HSE06 on the channel's crystal in our DFT code (8 atoms): 26 s on 16 vCPUs (Intel Xeon).", "melt and quench of the insulator on the channel with PET-MAD, 10 runs (220 atoms): 549 to 1,225 s each on 16 vCPUs (AMD EPYC, Intel Xeon).", "r²SCAN relaxation of the stack in our DFT code, 10 runs (220 atoms): 139 to 567 s each on 16 vCPUs (AMD EPYC, Intel Xeon).", "melt, quench and vibrations of the glass with PET-MAD, on its energy's gradient, 6 runs (116 atoms): 4,211 to 4,891 s each on 4 vCPUs (AMD EPYC).", "r²SCAN relaxation of the glass in our DFT code, 6 runs (116 atoms): 177 to 601 s each on 16 vCPUs (AMD EPYC, Intel Xeon).", "levels of the glass in our DFT code, once with HSE06 and twice with dielectric-dependent PBE0, 6 runs (116 atoms): 321 to 1,067 s each on 16 vCPUs (AMD EPYC, Intel Xeon)."]}